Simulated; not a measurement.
{"formula": "Sc3TiFe8", "space_group": "R3m", "property": "Bader charges", "method": {"name": "r²SCAN, with Bader's analysis of the density", "program": "our DFT code", "known_error": "In our tests on over 100 crystals, our DFT code's and VASP's mean charges of an element differed by 0.01 e in the median, and by about 0.3 e at most, in perchlorates, where our DFT code's match a calculation with all the electrons."}, "notes": ["Sites are numbered by element in the order of the structure's list, and are given only where an element's atoms differ by 0.05 e or more.", "A Bader charge is not an oxidation state: in a salt it's usually smaller, and in an alloy it also counts how the atoms share the space.", "Our own script averages the atoms' charges, and gives any maximum of the density on a bond between two like atoms of a non-metal or metalloid to those atoms.", "Electrons between the atoms, as in an electride, count as an atom's unless the density has a maximum there.", "The remaining notes are on the crystal's structure and ground state.", "r²SCAN can give a metal moments that are too large, or that the real one lacks, and can choose the wrong order."], "values": {"mean_charges_e": {"Sc": 1.43, "Ti": 1.16, "Fe": -0.68}, "charges_of_unlike_sites_e": {"Fe1": -0.65, "Fe2": -0.71, "Fe3": -0.67, "Fe4": -0.69}, "mean_basin_volumes_Å3": {"Sc": 10.9, "Ti": 12.0, "Fe": 15.8}}, "structure": {"cell": {"a": 4.947, "c": 24.233}, "sites": [["Sc", "3a", 0, 0, 0], ["Sc", "3a", 0, 0, 0.1255], ["Sc", "3a", 0, 0, 0.5013], ["Ti", "3a", 0, 0, 0.6258], ["Fe", "3a", 0, 0, 0.313], ["Fe", "3a", 0, 0, 0.8131], ["Fe", "9b", 0.1662, 0.8338, 0.8973], ["Fe", "9b", 0.1669, 0.8331, 0.3954]], "relaxed_in": "r²SCAN", "starting_structure": "a calculated one from the Alexandria database"}, "ground_state": {"method": "r²SCAN", "program": "our DFT code", "energy_above_hull_meV_per_atom": 0, "magnetic_order": "ferrimagnetic"}, "run_times": {"this_property": ["Our DFT code, r²SCAN single point with Bader charges (12 atoms, 500 k-points, spin-polarised): 41 s on 16 vCPUs (AMD EPYC)."]}}